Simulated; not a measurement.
{"formula": "Ag3GeBr2F6", "space_group": "C2/m", "property": "electric field gradients and quadrupole couplings", "method": {"name": "r²SCAN", "program": "dft", "known_error": "In our tests on 74 crystals, none a known magnet or with a U, 83 quadrupole couplings lay typically 10% from the measured ones, but small ones can be far off, and in four salts with nearly degenerate d orbitals Fe's Mössbauer splittings were mostly 1.6 to 3 times too large."}, "notes": ["The gradients are for atoms at rest. Vzz is the tensor's principal value of largest size. A coupling is the size of eQVzz/h, for the isotope's tabulated quadrupole moment Q (Stone, IAEA, INDC(NDS)-0833, 2021). A site's number counts its element's sites in the structure's order.", "The gradients are those of the magnetic state, whose order, uneven filling of the orbitals or slight distortion can give a site a gradient or an asymmetry that the structure's symmetry forbids. Where it makes a site's atoms differ, the largest is given. An NQR line leaves out the hyperfine field of that order, which would split it.", "The remaining notes are on the crystal's structure and ground state.", "Without a U, r²SCAN can turn an insulating oxide or halide with moments into a metal.", "r²SCAN can give a metal moments that are too large, or that the real one lacks, and can choose the wrong order."], "caution": "The crystal's structure or ground state is in some doubt; see the notes after the results.", "values": {"sites": {"Ag1": {"Vzz_1e21_V_per_m2": 5.11, "asymmetry": 0.14}, "Ag2": {"Vzz_1e21_V_per_m2": 6.77, "asymmetry": 0.68}, "Ge": {"Vzz_1e21_V_per_m2": -2.23, "asymmetry": 0.59, "isotope": "73Ge", "quadrupole_coupling_size_MHz": 10.6, "highest_NQR_line_MHz": 1.71}, "Br": {"Vzz_1e21_V_per_m2": 22.5, "asymmetry": 0.21, "Vzz_axis": "at 33° to its shortest bond (to Ag)", "isotope": "79Br", "quadrupole_coupling_size_MHz": 168, "highest_NQR_line_MHz": 84.4}, "F1": {"Vzz_1e21_V_per_m2": 12.8, "asymmetry": 0.08}, "F2": {"Vzz_1e21_V_per_m2": 13.5, "asymmetry": 0.34}}}, "structure": {"cell": {"a": 12.985, "b": 6.335, "c": 4.896, "beta": 88.8}, "sites": [["Ag", "2a", 0, 0, 0], ["Ag", "4f", 0.25, 0.25, 0.5], ["Ge", "2d", 0, 0.5, 0.5], ["Br", "4i", 0.1927, 0, 0.1152], ["F", "4i", 0.3854, 0, 0.7113], ["F", "8j", 0.0582, 0.295, 0.7058]], "relaxed_in": "r²SCAN", "starting_structure": "a calculated one from the Alexandria database"}, "ground_state": {"method": "r²SCAN", "program": "dft", "energy_above_hull_meV_per_atom": 5, "magnetic_order": "ferromagnetic", "kind_of_order_is_decided_in_this_method": false}, "notes_on_the_results": {"notes": ["By Löwdin's projections, Br's p orbital along the axis of Vzz holds 1.69 electrons, and the two across it 1.83 each on average. These counts move charge from anions to cations, so they compare only between sites with like neighbours, and to about 0.03 electron. In our tests an imbalance of under 0.2 electron followed the gradient poorly.", "At Ag1, Ag2, Ge, F1 and F2, a coarser mesh of k-points may change the gradient by up to a quarter, or by 0.04 × 10²¹ V/m² where it is small.", "The remaining notes are on the crystal's structure and ground state.", "The magnetic order is undecided, since the lowest states are too close to rank with confidence.", "The ground state's Fermi level lies about 0.4 eV below a gap of about 2.3 eV, with 1 hole between them for every 12 atoms."]}, "run_times": {"this_property": ["r²SCAN single point with electric field gradients, 2 runs (12 atoms, spin-polarised): 53 s (432 k-points) and 1.7 min (960 k-points) on 16 vCPUs (Intel Xeon).", "r²SCAN single point (12 atoms, 512 k-points, spin-polarised): 90 s on 16 vCPUs (Intel Xeon).", "Together these used 65 vCPU-minutes."]}}